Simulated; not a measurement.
{"formula": "ScV2O6", "space_group": "Cm", "property": "dielectric response", "method": {"name": "r²SCAN+U (U = 1 eV on V) finite displacements for the vibrations and the Born charges, by forces and Berry phases, and HSE06 perturbation theory for the electronic permittivity, at 0 K, in its magnetic order and averaged over that order's domains", "program": "dft", "known_error": "In our tests of this method on magnetic insulators in which HSE06 gave a value, most of them with a U, the electronic permittivity was typically 5% from the measured one (12 crystals, whose mean errors reached 10%), and the static one typically 7% (15, many measured at room temperature, whose mean errors reached 21%)."}, "notes": ["Perturbation theory here doesn't take r²SCAN with spin, so the electronic permittivity is HSE06's, on the same structure.", "The indices and the reflectance, at normal incidence, hold well below the gap and above the vibrations, and the polarisability is by Clausius and Mossotti's relation. A single permittivity is a mean over directions, and the single index and the reflectance follow from the mean electronic permittivity. The principal indices are listed lowest first, and the birefringence is their spread.", "Tensors have x along a and y in the plane of a and b, and a Born tensor is that of the atom at its site's listed position, with a row for each direction of the field. An element's sites are numbered in the structure's order.", "The listed frequencies are harmonic, at Γ and transverse, with each degenerate set given once. Stability away from Γ wasn't calculated.", "The static permittivity is for a cell that keeps its shape, so it leaves out any part from a piezoelectric strain.", "The remaining notes are on the crystal's structure and ground state.", "r²SCAN+U can choose the wrong magnetic order, or give one to a crystal that really has none.", "A U can give moments to a compound with one d electron that really has none, as it does the metal SrVO₃, and VO₂, whose ions really pair."], "caution": "Some of these results are doubtful; see the notes after them.", "values": {"static_permittivity": 78.2, "electronic_permittivity": 5.07, "ionic_permittivity": 73.1, "refractive_index": 2.25, "principal_refractive_indices": [2.092, 2.301, 2.351], "birefringence": 0.258, "reflectance_below_the_gap": 0.148, "electronic_polarisability_Å3_per_formula_unit": 13.9, "static_permittivity_tensor": [[23.5, 0, 1.0], [0, 195, 0], [1.0, 0, 15.9]], "electronic_permittivity_tensor": [[5.29, 0, 0.09], [0, 5.53, 0], [0.09, 0, 4.38]], "born_charges_e": [{"site": "Sc", "mean": 4.43, "tensor": [[4.24, 0, -1.28], [0, 4.4, 0], [0.12, 0, 4.64]]}, {"site": "V1", "mean": 5.78, "tensor": [[5.31, 0, 0.5], [0, 8.01, 0], [-0.06, 0, 4.03]]}, {"site": "V2", "mean": 4.68, "tensor": [[5.99, 0, 0.45], [0, 4.66, 0], [-0.14, 0, 3.39]]}, {"site": "O1", "mean": -2.56, "tensor": [[-2.02, 0, 0.49], [0, -4.2, 0], [0.47, 0, -1.45]]}, {"site": "O2", "mean": -2.1, "tensor": [[-1.9, 0, -1.32], [0, -1.59, 0], [-1.46, 0, -2.82]]}, {"site": "O3", "mean": -2.57, "tensor": [[-2.11, 0, -1.15], [0, -3.02, 0], [-1.01, 0, -2.58]]}, {"site": "O4", "mean": -3.07, "tensor": [[-1.75, 0, 0.58], [0, -6.35, 0], [0.6, 0, -1.1]]}, {"site": "O5", "mean": -2.47, "tensor": [[-4.29, 0, 0.91], [0, -1.0, 0], [0.83, 0, -2.11]]}, {"site": "O6", "mean": -2.13, "tensor": [[-3.48, 0, 0.82], [0, -0.91, 0], [0.65, 0, -2.0]]}], "infrared_active_frequencies_cm-1": [55, 148, 164, 180, 209, 219, 242, 258, 280, 307, 317, 363, 380, 401, 471, 488, 495, 511, 523, 618, 700, 707, 835, 896], "permittivity_that_each_adds": [50.3, 9.49, 1.83, 1.92, 1.46, 0.0, 0.83, 0.58, 0.75, 0.2, 0.32, 0.16, 0.31, 0.55, 0.09, 2.48, 0.02, 0.25, 0.19, 0.7, 0.36, 0.02, 0.25, 0.13], "other_optical_frequencies_cm-1": [], "highest_polar_longitudinal_frequency_cm-1": 974}, "structure": {"cell": {"a": 9.473, "b": 3.617, "c": 6.552, "beta": 115.88}, "sites": [["Sc", "2a", 0, 0, 0], ["V", "2a", 0.1463, 0, 0.6026], ["V", "2a", 0.7835, 0, 0.3406], ["O", "2a", 0.2289, 0, 0.3635], ["O", "2a", 0.304, 0, 0.8501], ["O", "2a", 0.6087, 0, 0.0609], ["O", "2a", 0.6545, 0, 0.5391], ["O", "2a", 0.9271, 0, 0.2522], ["O", "2a", 0.9847, 0, 0.6646]], "relaxed_in": "r²SCAN+U (U = 1 eV on V)", "starting_structure": "a calculated one from the Alexandria database"}, "ground_state": {"method": "r²SCAN+U", "program": "dft", "energy_above_hull_meV_per_atom": 54, "magnetic_order": "antiferromagnetic"}, "notes_on_the_results": {"notes": ["Of the 73.1 that the ions add to the mean permittivity, 50.3 comes from the vibration at 55 cm⁻¹ (kinetic energy 82% V and 12% Sc) and 9.49 from that at 148 cm⁻¹ (49% O and 45% Sc). The polar vibrations' mean frequency, weighted by what each adds and taken over inverse squares, is 66 cm⁻¹.", "The lowest optical vibration's kinetic energy is 82% V and 12% Sc, and the highest one's 83% O and 17% V.", "Where the gap without exact exchange is narrow or closed, as it is here, HSE06's electronic permittivity can be far off.", "For comparison, the crystal was relaxed again and calculated wholly in PBEsol, with a U of 2.4 eV on V. Its volume there is 0.2% smaller, and its space group is P1. Its gap on the k-mesh is then 1.14 eV. That gives a mean electronic permittivity of 6.28 and a static one of 33.1, with the lowest vibration at 111 cm⁻¹. That relaxation, and any run in PBEsol with phonons or Berry phases, count in this record's times, but not in its values."]}, "run_times": {"this_property": ["r²SCAN+U finite-difference Γ-point phonons with their ground state, 2 runs (18 atoms, spin-polarised): 18 min (120 k-points) and 70 min (480 k-points) on 16 vCPUs (Intel Xeon).", "r²SCAN+U single point with Berry-phase polarisation, 55 runs (18 atoms, 240 k-points, spin-polarised): 34 s to 1.9 min each on 16 vCPUs, summing to 59 min.", "HSE06 single point (18 atoms, 48 k-points, spin-polarised): 15 min on 16 vCPUs (Intel Xeon).", "HSE06 DFPT permittivity and Born charges with their ground state (18 atoms, 48 k-points, further k-points of its own for the field's response, spin-polarised): 4.2 min on 32 vCPUs (AMD EPYC).", "PBEsol+U single point, 4 runs (18 atoms, spin-polarised): from 8 s (36 k-points, light settings) to 19 s (48 k-points) on 4 vCPUs (AMD EPYC), summing to 62 s.", "PBEsol+U single point (18 atoms, 240 k-points, spin-polarised): 45 s on 16 vCPUs (AMD EPYC).", "PBEsol+U search for the lowest filling of the orbitals, 2 runs (18 atoms, 12 k-points, spin-polarised, light settings): 11 to 15 s each on 4 vCPUs (AMD EPYC).", "PBEsol+U relaxation (18 atoms, 48 k-points, spin-polarised, 13 steps): 26 s on 16 vCPUs (AMD EPYC).", "PBEsol+U single point with band energies, 3 runs (18 atoms, 240 k-points, spin-polarised): from 40 s (bands at 22 k-points) to 51 s (bands at 191 k-points) on 16 vCPUs (AMD EPYC), summing to 2.2 min.", "PBEsol+U DFPT Γ-point phonons, permittivity and Born charges with their ground state (18 atoms, 120 k-points, further k-points of its own for the field's response, spin-polarised): 7.4 min on 16 vCPUs (Intel Xeon).", "Together these used 48 vCPU-hours."]}}